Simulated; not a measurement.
{"formula": "Co2Sn3", "space_group": "R-3c", "property": "Mössbauer parameters", "of": {"nucleus": "119Sn"}, "method": {"name": "r²SCAN", "program": "dft", "known_error": "In our tests its isomer shifts missed 27 measured ones by 0.12 mm/s on average, and its splittings were typically a quarter off, and too large for tin(II)."}, "notes": ["The parameters are for atoms at rest. Velocities are for the γ ray of 23.87 keV. The splitting has the sign of eQVzz, for the excited level's tabulated quadrupole moment Q of −132 mb (Stone, IAEA, INDC(NDS)-0833, 2021).", "The hyperfine field rests on the calculated magnetic order, leaves out its orbital and dipolar parts, and isn't given as a value. At Sb in Pd₂MnSb it was 15% too large (Phys. Rev. C 13, OSTI 7362589).", "The isomer shift is against CaSnO₃ or SnO₂, from the density at the nucleus by a straight line that is fitted to the measured shifts of 27 sites. How well it ranks similar crystals hasn't been tested.", "Spin–orbit coupling is left out, which can move the gradients at and beside Sn. In our tests it moved some heavy elements' by next to nothing, and Bi's in Bi₂Se₃ by over half.", "The gradients are those of the magnetic state, whose order, uneven filling of the orbitals or slight distortion can give a site a gradient or an asymmetry that the structure's symmetry forbids.", "The remaining notes are on the crystal's structure and ground state.", "r²SCAN puts the magnetic metals Cr, Fe and Co too low in energy beside many of their compounds, so one that has been made can seem unstable, most of all where that element is among its competing phases. r²SCAN puts grey tin, the reference for Sn, about 0.1 eV per atom too far below white tin, the metal (against the real difference in Mehl et al., arXiv:2010.07168). So a metal's formation energy can be about 0.1 eV too high for each Sn atom, as our fit to measured intermetallics also finds, with a wide scatter. That changes its energy above the hull only where elemental Sn is a competing phase.", "r²SCAN can give a metal moments that are too large, or that the real one lacks, and can choose the wrong order."], "caution": "The crystal's structure or ground state is in some doubt; see the notes after the results.", "structure": {"cell": {"a": 6.174, "c": 17.615}, "sites": [["Co", "12c", 0, 0, 0.1709], ["Sn", "18e", 0.3523, 0, 0.25]], "relaxed_in": "r²SCAN", "starting_structure": "a calculated one from the Open Quantum Materials Database"}, "values": {"sites": {"Sn": {"isomer_shift_mm_per_s": 2.13, "quadrupole_splitting_mm_per_s": -2.21, "Vzz_1e21_V_per_m2": 25.5, "asymmetry": 0.53, "Vzz_axis": "at 79° to its shortest bond (to Co)", "contact_hyperfine_field_T": null}}}, "ground_state": {"method": "r²SCAN", "program": "dft", "energy_above_hull_meV_per_atom": 152, "magnetic_order": "ferromagnetic"}, "notes_on_the_results": {"notes": ["At Sn the calculation gives a contact hyperfine field of +9.7 T, counted as positive along the crystal's net spin moment.", "By Löwdin's projections, Sn's valence shell holds 1.56 s and 2.62 p electrons, of which the p orbital along the axis of Vzz holds 0.72 electrons, and the two across it 0.95 each on average. These counts move charge from anions to cations, so they compare only between sites with like neighbours, and to about 0.03 electron. In our tests such counts followed large changes of a gradient, but not always those of about 10%. In a few test crystals an s electron was worth about +3.6 mm/s of shift, and a p electron −0.4.", "The remaining notes are on the crystal's structure and ground state.", "Another structure of this formula, one from Alexandria in space group C2/c, lies 13 meV per atom below the crystal."]}, "run_times": {"this_property": ["r²SCAN single point with electric field gradients, 2 runs (10 atoms, spin-polarised): 46 s (11×11×11 k-mesh) and 83 s (13×13×13 k-mesh) on 16 vCPUs (AMD EPYC).", "r²SCAN single point (10 atoms, 8×8×8 k-mesh, spin-polarised): 37 s on 16 vCPUs (AMD EPYC).", "Together these used 44 vCPU-minutes."]}}